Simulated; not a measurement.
{"fragment": "Cl", "formula": "Cl", "covered_by": "O*, 10 in the cell, or 10.7 a nm²", "face": "NiAl(110)", "about": "Part of a network of reactions for the thermal atomic layer deposition of NiAl on itself. The slab was cut from the crystal at rev-vdW-DF2's lattice (a = 2.881 Å), and is 6.2 Å thick, with its lowest 50% of atoms held and Al and Ni outermost. In rev-vdW-DF2 it had the lowest surface energy of 8 endings of 5 low-index faces that aren't polar, each in its smallest cell, at chemical potentials midway between those of the film's equilibria with its two neighbouring solids. In rev-vdW-DF2's tests of this slab with Cl, CO and an adatom, a finer k-mesh than the energies' moved an energy of adsorption by up to 0.02 eV (1.2%), a wider cell (where the site was the same) by 0.01 eV (1.1%), and more held layers by 0.04 eV (2.9%), where the percentages are of those energies' mean size.", "method": "Plane-wave PAW DFT in our DFT code. rev-vdW-DF2 made the structures and vibrations, from starts that learned potentials proposed, and r²SCAN+rVV10, optB88-vdW and RPBE are single points on those structures. optB88-vdW is close kin to rev-vdW-DF2, so their agreement shows little. RPBE has no dispersion, so it binds large fragments too weakly, to the slab and to each other. A star marks what is adsorbed. Energies are electronic, with no zero-point energy unless they say so. PET-MAD ran with D3 dispersion. The slab is Al32Ni32, with its lowest 32 atoms held, in a cell of 0.94 nm² by 22.5 Å, with a dipole correction. Its k-mesh is 2×2 shifted for structures and 3×3 for energies, which are extrapolated from a Gaussian smearing of 0.2 eV. Each energy had a search for lower electronic states. rev-vdW-DF2's also tested for a magnet, and the other methods have spin only where it found one. In a bond or a structure the slab's atoms are marked (s) and the layer's (l), and z is from the slab's highest atom under the layer alone. Atoms count as bonded within 1.22 times the sum of their covalent radii plus 0.1 Å, and hollows of different stacking aren't told apart. Wavenumbers are with the slab held still, so by the reduced mass the stretch of a bond to one of its atoms is too low, by up to about half where that atom is much the lighter. The layer is held still too, so the stretch of a heavy atom's bond to one of its light atoms can be several times too low. The layer's copies are spectators, and whatever the equation names is added to them. Every structure has that same count, which stay whole on the slab but are arranged anew, and its energy is taken against the layer alone, as its own search arranged it, which needn't be the lowest way. What is added can squeeze the spectators into the rest of a small cell, which can cost more than on a wide face at this coverage. Only a metal atom that is added, bare or in a complex, may bond to spectators, and not if one of its ligands is their like. Any other bond to one counts as another species, and so as another step. Whether such a layer would form, or last at a process's temperature, isn't tested here.", "the_layer_alone_in_rev-vdW-DF2": {"copies_by_their_bonds": {"O to 2 Al and 1 Ni": 8, "O to 2 Al": 2}, "it_rebuilds_the_face": "It moves atoms of the slab by up to about 1.0 Å."}, "known_errors": ["Against 9 binding energies of H, O and small molecules on Ru, Rh and Ir, derived from measurements, the mean absolute error was 0.33 eV (29% of the mean size) in rev-vdW-DF2, 0.49 (43%) in r²SCAN+rVV10, 0.33 (29%) in optB88-vdW and 0.29 (25%) in RPBE. In rev-vdW-DF2, all of them were too strong. RPBE's error is mostly that of NH₃ and two alkanes, which it binds too weakly or not at all. In rev-vdW-DF2, 7 differences between them of over 0.2 eV (0.61 on average) were 25% off, and 100% had the right sign. So rev-vdW-DF2 missed our pass mark (0.2 eV and 25%, with differences under 50% off and 85% right in sign). Trends between faces are barely tested. No measured case had a halogen, a precursor or a large ligand, or was on Mo or a compound.", "That check is of clean faces. Among spectators only two values were checked, water's binding among O on Ru and CO's barrier to burning among O on Rh (with 0.44 of a layer, against the measured 0.5), and the mean absolute error was 0.18 eV (20% of the mean size) in rev-vdW-DF2, 0.33 (37%) in r²SCAN+rVV10, 0.18 (21%) in optB88-vdW and 0.27 (30%) in RPBE. These are too few for a pass.", "A lower arrangement may exist. A fragment that is no step's reactant has seldom had such a start.", "Of 161 random states and tops on covered faces, a search twice as long from another seed found one lower by over 0.1 eV for 29 (18%), by 1.12 eV at most, and only a higher one for 25. It found one for 1 of the 2 that had none.", "In 14 random cases with no spin in the narrower cells, VASP's r²SCAN+rVV10 gave the saddles' heights over their two ends within 0.008 eV of this program's on average (1.0% of their mean size), and 0.04 eV at worst."], "search": "The learned potential PET-MAD relaxed 56 starts, and then 32 changes to the lowest. Another learned potential relaxed the lowest again. DFT relaxed 5 of the proposed structures.", "reaction": "Cl(g) → Cl*", "its_energy_eV": {"covered": {"rev-vdW-DF2": -3.27, "r²SCAN+rVV10": -3.6, "optB88-vdW": -3.16, "RPBE": -2.58, "range": "1.02 eV, 32% of their mean size (0.44 eV without RPBE)", "signs": "agree"}, "clean": {"rev-vdW-DF2": -3.32, "r²SCAN+rVV10": -3.45, "optB88-vdW": -3.29, "RPBE": -2.77}}, "rise_from_the_clean_face_eV": {"rev-vdW-DF2": 0.05, "r²SCAN+rVV10": -0.15, "optB88-vdW": 0.13, "RPBE": 0.2, "range": "0.35 eV, 264% of their mean size (0.28 eV without RPBE)", "signs": "differ"}, "in_rev-vdW-DF2": {"bonded": "Cl to 2 Al and 2 Ni", "bonded_on_the_clean_face": "Cl to 1 Al and 2 Ni", "bonds_to_the_slab_Å": {"Cl1–Ni(s)": [2.4, 2.53], "Cl1–Al(s)": [2.55, 2.56]}, "bader_charge_e": -0.63, "work_function_eV": {"the_layer_alone": 5.43, "with_it": 5.49}, "wavenumbers_cm-1": "108 145 210", "to_the_nearest_spectators_Å": ["Cl1–O(l) 3.11", "Cl1–O(l) 3.12", "Cl1–O(l) 3.25"], "structure_Å": "Cl1 0.00 0.00 0.91; Al(s) -1.52 1.42 -0.59; Al(s) 1.84 -0.95 -0.58; Ni(s) 0.80 1.14 -1.21; Ni(s) -0.67 -0.95 -1.20; O(l) 1.59 -2.55 0.08; O(l) -2.93 0.65 0.08; O(l) -1.11 2.96 0.14"}, "notes_on_the_results": {"doubts": ["Cl*, with the layer, moves an atom of the slab by about 1.22 Å, so it doesn't simply lie on the face as that was cut."]}, "run_times": ["a search for a fragment's layers with the learned potential PET-MAD (80 atoms): 1,300 s on 16 vCPUs (AMD EPYC).", "anneals by molecular dynamics, and relaxations with a learned potential, and not DFT (74 atoms): 142 s on one shared H100.", "relaxations with a learned potential, and not DFT, 2 runs (74 to 75 atoms): 2 s each on one shared H100.", "rev-vdW-DF2 relaxation of a slab in our DFT code, 10 runs (74 to 75 atoms): 39 to 117 s each on 16 vCPUs (AMD EPYC, Intel Xeon).", "rev-vdW-DF2 single point on a slab in our DFT code, with a search for lower electronic states, 3 runs (74 to 75 atoms): 23 to 248 s each on 16 vCPUs (AMD EPYC, Intel Xeon).", "a search for a fragment's poses with the learned potential PET-MAD (65 atoms): 46 s on 16 vCPUs (AMD EPYC).", "a search for a fragment's poses among spectators with the learned potential PET-MAD (75 atoms): 257 s on 16 vCPUs (Intel Xeon).", "r²SCAN+rVV10 single point on a slab in our DFT code, with a search for lower electronic states, 2 runs (74 to 75 atoms): 91 to 274 s each on 16 vCPUs (AMD EPYC, Intel Xeon).", "optB88-vdW single point on a slab in our DFT code, with a search for lower electronic states, 2 runs (74 to 75 atoms): 22 to 25 s each on 16 vCPUs (AMD EPYC).", "RPBE single point on a slab in our DFT code, with a search for lower electronic states, 2 runs (74 to 75 atoms): 21 s each on 16 vCPUs (AMD EPYC).", "rev-vdW-DF2 force constants of an adsorbate by finite differences in our DFT code (75 atoms): 113 s on 16 vCPUs (Intel Xeon)."]}